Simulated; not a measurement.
{"formula": "EuWO4", "space_group": "I4_1/a", "property": "the electronic and static permittivities, Born charges and optical vibrations at Γ", "method": {"name": "the dielectric response, starting from the crystal as relaxed in r²SCAN+rVV10", "program": "our DFT code", "run_in": "PBEsol+U", "as_run": ["In r²SCAN+rVV10 the gap is under 0.3 eV, so the crystal was relaxed again in PBEsol+U, with a U of 8.8 eV on Eu and 6.2 eV on W. Its cell is then 4.1% larger, and its gap on the k-mesh is 3.40 eV."], "in_general": "Perturbation theory gives the electronic permittivity and, except in most magnets, the Born charges. Where it can't take the ground state's functional, another stands in. Harmonic vibrations give the ions' part. Against measurements, r²SCAN's electronic permittivity was typically 5% off (HSE06's 2%), at worst 31% high or 66% low, and the top frequency 3%. Across 120 crystals, r²SCAN's static permittivity was typically 4% off below 20, and 21% above. Our DFT code gives the electrons' response and force constants. A repeat uses VASP. Our own scripts take slopes where runs give only forces or Berry phases, impose symmetry and sum rules, find the modes, and apply Gonze and Lee's formulas.", "caveats": ["In our tests on other crystals, without a U, PBEsol's electronic permittivity was typically 10% above measurement, and more at narrow gaps."]}, "notes": ["Our DFT code calculated the response to a field and the vibrations at Γ by perturbation theory in PBEsol+U, for the relaxed crystal, in its magnetic order."], "structure": {"origin_choice": 2, "cell": {"a": 5.348, "c": 11.624}, "sites": [["Eu", "4a", 0, 0.25, 0.125], ["W", "4b", 0, 0.25, 0.625], ["O", "16f", 0.1505, 0.0117, 0.7093]], "relaxed_in": "r²SCAN+rVV10", "starting_structure": "a calculated one from the Open Quantum Materials Database"}, "values": {"electronic_permittivity": 3.97, "static_permittivity": 10.2, "refractive_index": 1.992, "birefringence": 0.001, "lowest_optical_vibration_at_Γ_in_cm⁻¹": 66, "highest_vibration_at_Γ_without_the_longitudinal_shift_in_cm⁻¹": 908, "highest_vibration_at_Γ_with_the_longitudinal_shift_in_cm⁻¹": 908}, "notes_on_the_results": {"notes": ["In r²SCAN+rVV10 the gap is under 0.3 eV, so the crystal was relaxed again in PBEsol+U, with a U of 8.8 eV on Eu and 6.2 eV on W. Its cell is then 4.1% larger, and its gap on the k-mesh is 3.40 eV. In our tests on other crystals, without a U, PBEsol's electronic permittivity was typically 10% above measurement, and more at narrow gaps.", "Electronic permittivity ε∞, with the ions held: 3.97 in the plane of a and b and 3.97 along c, with a mean of 3.97. Well below the gap and above the vibrations, the mean gives a refractive index of 1.992, and the birefringence is 0.001, with the lower index for a field along c.", "Born charges in e, as means over directions: Eu +2.94, W +4.59, O −1.88 (principal values −3.32, −1.25 and −1.07).", "Static permittivity, with the ions free and the cell held: 10.8 in the plane of a and b and 9.03 along c, with a mean of 10.2. Of the 6.24 that the ions add to the mean, 3.22 comes from the vibration at 119 cm⁻¹ (kinetic energy 49% Eu, 34% O and 16% W), 0.76 from that at 230 cm⁻¹ (91% O) and 0.65 from that at 785 cm⁻¹ (88% O and 12% W). The lowest vibration that adds 0.1 or more is at 118 cm⁻¹ (60% Eu and 35% W), and adds 0.54. The polar vibrations' mean frequency, weighted by what each adds and taken over inverse squares, is 146 cm⁻¹.", "Optical vibrations at Γ, without the longitudinal shift, run from 66 to 908 cm⁻¹, and number 33. The lowest one's kinetic energy is 74% W, 13% Eu and 13% O, and the highest one's 100% O. With the field that a long polar wave brings, the polar vibrations reach 881 cm⁻¹ at most, so the highest frequency is still the 908 of one that isn't polar."]}, "run_times": {"this_calculation": ["Our DFT code, r²SCAN+U+rVV10 single point, 4 runs (12 atoms, spin-polarised): from 14 s (32 k-points, light settings) to 48 s (75 k-points) on 4 vCPUs (AMD EPYC), summing to 1.9 min.", "Our DFT code, r²SCAN+U+rVV10 single point, 2 runs (12 atoms, spin-polarised): 16 s (245 k-points) and 56 s (256 k-points) on 16 vCPUs.", "Our DFT code, r²SCAN+U+rVV10 search for the lowest filling of the orbitals, 2 runs (12 atoms, 16 k-points, spin-polarised, light settings): 15 s to 2.7 min each on 4 vCPUs (AMD EPYC).", "Our DFT code, r²SCAN+U+rVV10 relaxation (12 atoms, 128 k-points, spin-polarised, 5 steps): 33 s on 16 vCPUs (AMD EPYC).", "Our DFT code, PBEsol+U single point, 2 runs (12 atoms, spin-polarised): 13 s (75 k-points) and 35 s (245 k-points) on 4 vCPUs (Intel Xeon).", "Our DFT code, PBEsol+U relaxation (12 atoms, 75 k-points, spin-polarised, 8 steps): 73 s on 4 vCPUs (Intel Xeon).", "Our DFT code, PBEsol+U single point with band energies (12 atoms, 245 k-points, bands at 50 k-points, spin-polarised): 9 s on 16 vCPUs (AMD EPYC).", "Our DFT code, PBEsol+U single point with band energies (12 atoms, 245 k-points, bands at 8 k-points, spin-polarised): 35 s on 4 vCPUs (Intel Xeon).", "Our DFT code, PBEsol+U DFPT Γ-point phonons, permittivity and Born charges with their ground state (12 atoms, 75 k-points, spin-polarised): 80 s on 16 vCPUs (AMD EPYC).", "Together these used 81 vCPU-minutes."]}}